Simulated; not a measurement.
{"film": "amorphous In–Ga–Zn oxide (In:Ga:Zn = 1:1:4)", "defect": "one added Cl", "method": "Plane-wave PAW DFT in our DFT code, at the one k-point (¼, ¼, ¼) and at the film's own fixed lattice. r²SCAN found the structures, with the middle of a smooth cutoff at 330 eV in the searches and then at 540 eV. HSE06, DD-PBE0 and HISS are single points at those structures, at 510 eV. DD-PBE0 has 1/ε∞ = 0.272 of exact exchange, by the film's calculated ε∞, and HISS is a double range-separated hybrid. An even number of electrons was relaxed without spin, and then tested for a lower magnetic state in r²SCAN, but not in the hybrids. \"HSE06, relaxed\" is no single point, but has each structure converged again in HSE06. At each charge DFT relaxed starting structures about the site. Where a first round of those gave a form of the wanted sort, with an even number of electrons, a learned potential proposed more. The lowest form of that sort was taken, which needn't be the lowest in the cell. Where hops were searched, it then settled, step by step, into any lower minimum that it reaches with its charge kept, either over less than 0.2 eV or, if that minimum is no hop away, by a way no higher than its lowest hop. The film wasn't annealed about it. Only the ion Cl⁻ was searched, between the film's atoms or in the place of an O that it pushes out. The first starts lay within about 3.5 Å of the chosen O, and were followed wherever they relaxed to. A formation energy has the Fermi level at the same method's conduction edge, counts Cl from ½Cl₂ at rest, and has Kumagai and Oba's correction for a charge's images. A site that has no such form, as one that traps nothing, has no value. Two sites that lead to one form count once. Each quantity is over the sites that have it in all the methods shown, if there are at least four, and a method that lacks over a fifth of its sites isn't shown. Any groups are by the metals about the defect's anion, or for a level or a filling about the O that was taken out.", "film's_making": "The film is modelled by 6 cubic, periodic and stoichiometric cells of 156 atoms, with no surface and no hydrogen of their own. A learned potential cooled each from a melt, at 10 K/ps from 1,900 to 700 K, at no pressure. 2 more of this film's cells were dropped for beginning to crystallise. r²SCAN relaxed the cells to zero pressure, though a cube keeps a shear stress of about 1 GPa, and aged them: it put a vacancy (neutral, and +2) or a proton at each O, or a hydride beside each metal atom, relaxed, undid that and relaxed again, and kept any form that was over 0.04 eV lower with no O–O or metal–metal bond. A wider search can still find lower ones. A sputtered or ALD film isn't made so, and its structure may differ.", "known_errors": {"levels": "At 30 sites of ten such defects in three compositions, r²SCAN's search was repeated with up to twice the starts and other random shakes. Of their 55 forms, 51 kept their energy within 0.05 eV. The other four differed by 0.3 to 0.5 eV (20 to 35% of r²SCAN's mean gap), two each way, so a search can miss a lower form. In cells four times as large, relaxed again in r²SCAN at the lower cutoff and with no new search, 55 formation energies moved by 0.13 eV, and 39 levels by 0.12 (root mean squares; both about 9% of that gap). Those of charged added O, of two holes and of two trapped electrons moved by up to 0.5. At the same structures, 16 r²SCAN levels differed in VASP by 0.04 eV, and 47 formation energies by 0.08 (root mean squares; 3 and 6% of that gap)."}, "lab_check": {"levels": "No energy or level of this defect in an amorphous film was compared with a measurement, so those and their trends with composition are unchecked. In crystals, the enthalpies of making ZnCl₂, GaCl₃ and InCl₃ from their metals' oxides and Cl₂, with O₂ given off, were compared with measured ones, at 298 K and with r²SCAN's harmonic modes. HSE06's were 0.06 eV off for each Cl (a root mean square; 25% of these small enthalpies), within our bar of 0.2 eV, r²SCAN's 28%, DD-PBE0's 24% and HISS's 9%. HSE06's changes between metals were off by 12% of the measured changes, within our bar of 50%. None has dispersion, which would lower these open crystals, so errors may cancel there. HSE06's gap of amorphous InGaZnO₄ is 21% under measured ones, and DD-PBE0's and HISS's are 8 to 9% over."}, "density_g/cm³": 5.7, "sites": "6 in 6 cells, each an O that was chosen at random, apart from its cell's others", "of_which_are_in_a_lower_form_of_their_cell,_to_which_the_defect_led,_and_needn't_be_typical": 1, "of_which_had_their_hops_searched,_and_so_could_settle_lower": 6, "mean_gap_eV": {"r²SCAN": 1.21, "HSE06": 2.38, "DD-PBE0": 3.29, "HISS": 3.27, "HSE06, relaxed": 2.43}, "the formation energy at charge −1, in eV": {"sites": 6, "mean": {"r²SCAN": -1.3, "HSE06": -1.19, "DD-PBE0": -1.62, "HISS": -1.76, "HSE06, relaxed": -1.22}, "least": {"r²SCAN": -1.61, "HSE06": -1.48, "DD-PBE0": -1.93, "HISS": -2.21, "HSE06, relaxed": -1.51}, "most": {"HISS": -1.34}}}